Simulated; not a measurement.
{"formula": "MgPtTeO6", "space_group": "P-31c", "property": "lattice thermal conductivity", "of": {"temperature_K": 300}, "method": {"name": "the phonons' Boltzmann equation with three-phonon, four-phonon and isotope scattering, and wave-like tunnelling between branches, on forces from r²SCAN", "program": "The DFT code, phono3py 4.13 and FourPhonon 1.3, with our own scripts for the force constants", "known_error": "In our test of r²SCAN near 300 K on 44 crystals that are bonded in three dimensions, it lay typically 13% above single crystals' measured values and 50% above polycrystals', and one in ten was off by a factor of 2."}, "notes": ["The conductivity is a mean over directions, for the perfect lattice as it is at 0 K, whether or not that survives to this temperature.", "The force constants were fitted to the forces in 78 randomly displaced supercells, with Born charges found by perturbation theory with r²SCAN.", "The strongest bonds set the cubic forces' share, which says little of a loosely held atom.", "The carriers' medians are weighted by the heat that each mode carries, and that of the free path needn't be the product of the other two. These medians follow whichever modes still carry the heat, so more scattering can raise them.", "The carriers' speed along a direction is only its part that way, and the figures that name no direction are of the mean.", "Branches are counted from the lowest at each wavevector.", "The phonons' mesh has 405 wavevectors, and a listed mode's share of the heat is that of all its equivalent wavevectors together. The modes nearest Γ also stand for the longer waves that the mesh misses, so their shares, and those of the lowest frequencies, depend on the mesh.", "Tunnelling between branches is in the conductivity, and is left out of the shares of the heat and of the medians.", "The grains' walls are taken to scatter every phonon. The values by axis within one grain include tunnelling.", "The crystal is taken as perfectly ordered, and any mixing of its elements on one kind of site, as in a solid solution, would usually lower the conductivity, and greatly if their masses differ widely.", "Wavevectors q are in the reciprocal axes of the conventional cell.", "The values leave out spin–orbit coupling.", "The remaining notes are on the crystal's structure and ground state.", "In our tests on compounds of Rh, Ir, Pd, Pt or Au with oxygen or a halogen, the gap in r²SCAN was typically 30 to 50% narrower than HSE06's, which may itself be too wide."], "structure": {"cell": {"a": 5.127, "c": 8.96}, "sites": [["Mg", "2b", 0, 0, 0], ["Pt", "2c", "1/3", "2/3", 0.25], ["Te", "2d", "2/3", "1/3", 0.25], ["O", "12i", 0.0099, 0.354, 0.6326]], "relaxed_in": "r²SCAN", "starting_structure": "a calculated one from the Alexandria database"}, "values": {"conductivity_W_per_m_K": 17, "conductivity_by_axis_W_per_m_K": {"a": 23, "b": 23, "c": 5.8}, "isotopically_pure_conductivity_W_per_m_K": 18, "conductivity_in_100_nm_grains_W_per_m_K": 10, "conductivity_by_axis_within_one_100_nm_grain_W_per_m_K": {"a": 13, "b": 13, "c": 4.0}, "frequency_below_which_heat_is_carried_in_100_nm_grains_cm-1": {"50%": 108, "90%": 217}, "percent_of_heat_by_the_lowest_three_branches_in_100_nm_grains": 38, "lattice_thermal_diffusivity_mm2_per_s": 6.6, "isochoric_heat_capacity_MJ_per_m3_K": 2.61, "heat_carriers": {"median_free_path_nm": 56, "median_speed_km_per_s": 3.0, "median_lifetime_ps": 17, "percent_of_heat_capacity_that_carries_half_the_heat": 2.0}, "heat_carriers_along_the_best_direction": {"median_speed_km_per_s": 2.5, "median_lifetime_ps": 17, "percent_of_heat_capacity_that_carries_half_the_heat": 1.2}, "heat_carriers_along_the_worst_direction": {"median_speed_km_per_s": 1.8, "median_lifetime_ps": 16, "percent_of_heat_capacity_that_carries_half_the_heat": 0.93}, "frequency_below_which_heat_is_carried_cm-1": {"50%": 94, "90%": 170}, "percent_of_heat_by_frequency_cm-1": {"0 to 50": 16, "50 to 75": 19, "75 to 100": 18, "100 to 125": 14, "125 to 150": 13, "150 to 175": 10, "175 to 200": 1, "200 to 225": 2, "225 to 250": 1, "over 250": 4}, "percent_of_heat_by_branch": {"1": 10, "2": 26, "3": 14, "4": 7, "5": 15, "6": 9, "7 to 54": 19}, "modes_that_carry_the_most_heat": [{"branch": 2, "at": "q = (1/9, 0, 0)", "equivalent_wavevectors": 6, "frequency_cm-1": 31, "speed_km_per_s": 3.6, "lifetime_ps": 240, "percent_of_heat": 10.5}, {"branch": 3, "at": "q = (1/9, 0, 0)", "equivalent_wavevectors": 6, "frequency_cm-1": 55, "speed_km_per_s": 6.4, "lifetime_ps": 40, "percent_of_heat": 5.4}, {"branch": 3, "at": "q = (1/9, 0, 1/5)", "equivalent_wavevectors": 12, "frequency_cm-1": 62, "speed_km_per_s": 5.7, "lifetime_ps": 15, "percent_of_heat": 2.8}, {"branch": 5, "at": "q = (2/9, 0, 1/5)", "equivalent_wavevectors": 12, "frequency_cm-1": 108, "speed_km_per_s": 5.3, "lifetime_ps": 16, "percent_of_heat": 1.9}, {"branch": 1, "at": "q = (1/9, 0, 1/5)", "equivalent_wavevectors": 12, "frequency_cm-1": 33, "speed_km_per_s": 3.0, "lifetime_ps": 38, "percent_of_heat": 1.9}, {"branch": 2, "at": "q = (2/9, −1/9, 1/5)", "equivalent_wavevectors": 6, "frequency_cm-1": 59, "speed_km_per_s": 3.3, "lifetime_ps": 71, "percent_of_heat": 1.8}, {"branch": 5, "at": "q = (1/9, 1/9, 1/5)", "equivalent_wavevectors": 6, "frequency_cm-1": 97, "speed_km_per_s": 5.1, "lifetime_ps": 26, "percent_of_heat": 1.5}, {"branch": 4, "at": "q = (1/9, 1/9, 0)", "equivalent_wavevectors": 6, "frequency_cm-1": 93, "speed_km_per_s": 5.4, "lifetime_ps": 20, "percent_of_heat": 1.4}], "heat_capacity_weighted_anharmonic_linewidth_percent_of_frequency": 0.9, "cubic_forces_at_classical_thermal_displacements_percent_of_harmonic": 12, "four_phonon_percent_of_heat_carrying_phonons_scattering": 4, "tunnelling_percent_of_conductivity": 2}, "ground_state": {"method": "r²SCAN", "program": "dft", "energy_above_hull_meV_per_atom": 0, "magnetic_order": "none"}, "notes_on_the_results": {"notes": ["The conductivity would be 5% higher without four-phonon scattering, and 1% lower in the relaxation-time approximation.", "Our own correction for the longest sound waves, which phono3py's mesh samples poorly, gives 11% of the conductivity.", "By the fitted force constants, the lowest optical mode at Γ is 75 cm⁻¹, moving the atoms mostly perpendicular to c, with 50% of its kinetic energy on Pt, 30% on Te and 20% on O; and the lowest mode of the waves that double the cell, at A, is 51 cm⁻¹, moving the atoms mostly perpendicular to c, with 46% of its kinetic energy on Pt, 29% on Te and 21% on O. A mode can be low because its atoms are heavy, so these shares needn't show which atom is held most loosely.", "A separate calculation of its harmonic spectrum, by frozen waves, found no imaginary mode at its own wavevectors."]}, "run_times": {"this_property": ["Drawing of randomly displaced supercells: 2 s on 4 vCPUs (AMD EPYC).", "r²SCAN single point, 66 runs: from 8 s (72 atoms, 6 k-points) to 20 s (90 atoms, 2×2×2 k-mesh) on 16 vCPUs (AMD EPYC), summing to 14 min.", "r²SCAN single point, 16 runs (54 atoms): from 15 s (6 k-points) to 25 s (2×2×2 k-mesh) on 4 vCPUs (AMD EPYC), summing to 5.0 min.", "r²SCAN DFPT permittivity and Born charges with their ground state (18 atoms, 75 k-points, further k-points of its own for the field's response): 16 s on 16 vCPUs (AMD EPYC).", "phono3py and FourPhonon, phonon Boltzmann transport with three-phonon scattering and randomly sampled four-phonon processes, after a fit of force constants to given forces (18 atoms, 405 three-phonon q-points): 5.0 min on 16 vCPUs (AMD EPYC).", "Together these used 5.4 vCPU-hours."]}}